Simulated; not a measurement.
{"subject": "Segregation of P to the coincidence interface of Ir(111) with Ti(0001)", "series": ["Guests at the coincidence interface of Ir(111) with Ti(0001), in which the guest changes", "P at the interfaces of Ir (fcc), in which the other material or the faces that meet changes"], "method": "Plane-wave PAW r²SCAN, at a cutoff of 570 eV, with no spin–orbit coupling, zero-point energy or entropy. The periodic cell has 148 sites and one guest for every 1.02 nm² of the interface, 10.9 Å from its images. Its size is fixed, and its second interface, whose atoms are held, is 13.3 Å away across the Ir. The learned potential PET-MAD proposed forms at the interface from 72 starts. r²SCAN relaxed 6 of those forms, mostly the likeliest to be lowest. The perfect crystal, in a cell of 108 sites, was searched likewise. The starts had the guest both on sites and in holes, and an atom that it replaces goes to the perfect crystal. A guest beside a vacancy wasn't tried, and a large one may lie lower there. Nor was it tried on the sites of the Ti or inside that, where it may lie lower. Relaxations ran to 0.015 eV/Å, looser than the program's default, on 4 k-points with a Gaussian smearing of 0.25 eV. Each energy is a single point on 25 k-points, at a smearing of 0.15 eV, with a search for lower electronic states, extrapolated to no smearing. In those the program solves a few k-points and interpolates to the rest, which isn't its default, and the search's trials take a coarser mesh. The other cells' meshes are about as dense. The other methods are such single points on r²SCAN's lowest structures, scaled to their own volume of Ir: PBEsol (330 eV, lengths × 0.9959) and RPBE (330 eV, lengths × 1.011). Neighbours are an element's atoms up to 1.25 times as far as its nearest. A Bader charge is left out where the program warned that the basins are ill-defined. A segregation energy is a form's energy less that of the guest's lowest form in the perfect crystal, so a negative one means that the interface binds it. Whether the guest would dissolve or precipitate isn't tested.", "known_errors": "In our tests on 6 cases at interfaces, twice the area moved the lowest segregation energy by 0.04 eV on average (8% of the mean size, and at most 0.11 eV), and the change in the work of separation by 0.07 eV on average (8% of the mean size, and at most 0.18 eV). Harder searches on other potentials found a form over 0.05 eV lower, in the bulk or at the interface, in none of 20 random cases, and on the faces in 4 of 20. None of those tests had a compound wire or SiO2. ", "lab_check": "Too few measurements could be compared to pass or fail our segregation energies at interfaces. Against the only one, a loosely measured enthalpy at Al's interface with Al₂O₃, r²SCAN bound the guest too weakly, by 57% of the measured size.", "clean_interface": {"method": "r²SCAN", "surface_cells_of_wire_and_partner": [16, 13], "angle_between_their_shortest_lattice_vectors_deg": 13.9, "wire_strain_percent": 0, "partner_principal_strains_percent": [2.7, 2.7], "wire_thickness_A": 13.3, "partner_thickness_A": 9.0, "wire_atoms_in_a_full_layer": 16, "wire_atoms_added_at_the_interface": 0, "wires_outer_layers": [{"atoms": 16, "spacing_from_the_partners_first_layer_A": 2.14}], "pairs_across_the_interface": {"Ir-Ti": {"shortest_A": 2.37, "within_3.61_A": {"pairs_per_nm2": 46.9, "mean_A": 2.82}}}, "work_of_separation_J_m2": 5.67, "work_of_parting_one_layer_within_the_wire_J_m2": 3.47, "found_by": "learned potentials' searches over translations and the number of the wire's atoms, with the lowest forms relaxed in r²SCAN. The orientation and termination were chosen, and the interface was kept sharp."}, "in_the_perfect_crystal": [{"form": "in place of Ir", "r²SCAN": {"site_without_the_guest": {"neighbours": "12 Ir at a mean 2.72 Å", "Voronoi_volume_A3": 14.2}, "guest_off_that_site_A": 0.43, "guest_to_neighbours_A": {"Ir": [2.42, 2.43, 2.44, 2.45, 2.72, 2.74, 2.75, 2.76]}, "guest_Voronoi_volume_A3": 14.0, "largest_move_of_the_host_A": 0.03, "guest_Bader_charge_e": 0.17}}, {"form": "interstitial", "r²SCAN": {"nearest_site_of_the_clean_cell_A": 1.92, "guest_to_neighbours_A": {"Ir": [2.18, 2.18, 2.18, 2.18, 2.18, 2.18]}, "guest_Voronoi_volume_A3": 10.3, "largest_move_of_the_host_A": 0.26, "guest_Bader_charge_e": 0.82, "above_the_lowest_eV": 1.87}}], "at_the_interface": [{"form": "interstitial, 0.6 Å from the plane, towards the Ti", "such_places_per_nm2": 0.98, "r²SCAN": {"nearest_site_of_the_clean_cell_A": 1.74, "guest_to_neighbours_A": {"Ir": [2.31, 2.34, 2.48], "Ti": [2.35, 2.36, 2.45, 2.48, 2.88]}, "guest_Voronoi_volume_A3": 12.7, "largest_move_of_the_host_A": 0.72, "segregation_energy_eV": -1.87}}, {"form": "interstitial, 0.6 Å from the plane, towards the Ti", "such_places_per_nm2": 2.93, "r²SCAN": {"nearest_site_of_the_clean_cell_A": 1.32, "guest_to_neighbours_A": {"Ti": [2.31, 2.33, 2.49, 2.51, 2.59], "Ir": [2.34, 2.41, 2.46]}, "guest_Voronoi_volume_A3": 12.3, "largest_move_of_the_host_A": 1.01, "segregation_energy_eV": -1.85}}, {"form": "interstitial, 0.8 Å from the plane, towards the Ti", "such_places_per_nm2": 2.93, "r²SCAN": {"nearest_site_of_the_clean_cell_A": 1.27, "guest_to_neighbours_A": {"Ti": [2.29, 2.31, 2.41, 2.45, 2.51], "Ir": [2.33, 2.38]}, "guest_Voronoi_volume_A3": 12.2, "largest_move_of_the_host_A": 1.03, "segregation_energy_eV": -1.62}}, {"form": "interstitial, 0.8 Å from the plane, towards the Ti", "such_places_per_nm2": 2.93, "r²SCAN": {"nearest_site_of_the_clean_cell_A": 1.57, "guest_to_neighbours_A": {"Ti": [2.31, 2.31, 2.47, 2.52, 2.53], "Ir": [2.37, 2.41, 2.69]}, "guest_Voronoi_volume_A3": 12.4, "largest_move_of_the_host_A": 0.78, "segregation_energy_eV": -1.52}}, {"form": "in place of Ir, 1.2 Å from the plane", "such_places_per_nm2": 2.93, "r²SCAN": {"site_without_the_guest": {"neighbours": "1 Ti at a mean 2.37 Å and 9 Ir at a mean 2.71 Å", "Voronoi_volume_A3": 14.5}, "guest_off_that_site_A": 0.5, "guest_to_neighbours_A": {"Ti": [2.3], "Ir": [2.3, 2.32, 2.35, 2.68, 2.68, 2.76, 2.77, 2.88]}, "guest_Voronoi_volume_A3": 12.7, "largest_move_of_the_host_A": 0.6, "guest_Bader_charge_e": -0.05, "segregation_energy_eV": -1.49}}, {"form": "in place of Ir, 1.1 Å from the plane", "such_places_per_nm2": 2.93, "r²SCAN": {"site_without_the_guest": {"neighbours": "2 Ti at a mean 2.68 Å and 9 Ir at a mean 2.73 Å", "Voronoi_volume_A3": 14.5}, "guest_off_that_site_A": 0.46, "guest_to_neighbours_A": {"Ir": [2.36, 2.38, 2.4, 2.4, 2.42, 2.85, 2.85], "Ti": [2.59]}, "guest_Voronoi_volume_A3": 13.2, "largest_move_of_the_host_A": 0.59, "segregation_energy_eV": -0.94}}], "lowest_form": {"segregation_energy_eV": {"r²SCAN": -1.87, "PBEsol": -2.03, "RPBE": -1.69}, "agreement": "The methods agree on the sign. In r²SCAN, PBEsol and RPBE the interface binds the guest. They span 0.34 eV, or 17% of the largest."}, "cohesion": {"method": "The cell is parted between its two materials by 13 Å of vacuum, with a dipole correction, and relaxed. The change in the work of separation is the guest's energy on the faces less that in its lowest form at the interface (Rice and Wang's measure), so a positive one strengthens it and a negative one embrittles it. This is ideal brittle parting, with no plasticity, and it matters only as far as the guest gathers there. r²SCAN relaxed 5 of the potential's forms on the faces. The two materials stay joined at the cell's second interface.", "lab_check": "This sort missed its lab check, of the sign of a guest's effect on adhesion. With the guest in the lowest form that counted on either face, r²SCAN (in some cases r²SCAN+rVV10) had the right sign in 12 of 13 cases where it lowers a measured adhesion, and in 6 of 11 where it raises one (3 of 11 before we found values on oxides' faces unsound, and stopped counting them). With the guest kept on the wire's face those were 9 of 13 and 9 of 11. Most of the measurements are loose, and a bare face can be far more reactive than a real one.", "doubts": ["Some of these results are doubtful; see the notes after them."], "with_the_guest_on_the_face_of_the_wire": {"form": "added, 1.8 Å beyond the outermost plane of the face of Ir", "r²SCAN": {"guest_to_neighbours_A": {"Ir": [2.3, 2.3, 2.3]}, "largest_move_of_the_host_A": 0.11, "guest_Bader_charge_e": 0.21, "change_in_work_function_eV": -0.05, "segregation_energy_eV": -3.59}, "change_in_work_of_separation_eV_per_guest": {"r²SCAN": -1.72, "PBEsol": -1.29, "RPBE": -1.62}, "at_this_coverage": {"r²SCAN": {"J_m2": -0.27, "percent_of_the_clean_work": -4.7}}, "agreement": "The methods agree on the sign. In r²SCAN, PBEsol and RPBE it lowers the work of separation of the interface. They span 0.43 eV, or 25% of the largest."}, "with_the_guest_on_the_face_of_the_other_material": {"form": "added, 1.5 Å beyond the outermost plane of the face of Ti", "r²SCAN": {"guest_to_neighbours_A": {"Ti": [2.38, 2.39, 2.64, 2.7]}, "largest_move_of_the_host_A": 0.38, "guest_Bader_charge_e": -1.47, "change_in_work_function_eV": 0.31, "segregation_energy_eV": -3.46}, "change_in_work_of_separation_eV_per_guest": {"r²SCAN": -1.59, "PBEsol": -1.28, "RPBE": -1.59}, "at_this_coverage": {"r²SCAN": {"J_m2": -0.25, "percent_of_the_clean_work": -4.4}}, "agreement": "The methods agree on the sign. In r²SCAN, PBEsol and RPBE it lowers the work of this parting, which isn't the easiest. They span 0.31 eV, or 19% of the largest."}, "notes_on_the_results": {"doubts": ["In r²SCAN, PBEsol and RPBE, on the faces, the cell without the guest is magnetic, and the guest can change its moments.", "The clean Ir parts more easily within itself, so this isn't where the joint would break, and its own atoms may also gain by staying on the other face."]}}, "structure": {"about": "The lowest form at the interface, relaxed in r²SCAN, in Å, from the guest outwards. The interface is normal to z.", "cell": [[10.875, 0.0, 0.0], [-5.437, 9.418, 0.0], [-5.437, 3.139, 22.324]], "atoms": "P 0.00 0.00 0.00; Ir 1.40 -0.62 -1.73; Ir -1.37 -0.55 -1.81; Ti -1.88 -1.30 0.55; Ti 2.27 0.02 0.64; Ti -0.07 0.20 2.44; Ti -0.69 2.32 0.53; Ir 0.06 1.77 -1.74; Ti 0.88 -2.70 0.50; Ir -0.10 -2.95 -1.67; Ir -2.67 1.86 -1.65; Ti -3.40 1.23 0.56; Ir 2.79 1.74 -1.63; Ti 2.42 2.81 0.52; Ti 2.10 -1.88 2.82; Ir 0.03 0.23 -3.98; Ti -0.91 -2.69 2.81; Ti -3.10 -0.36 2.84; Ir -2.75 -2.85 -1.62; Ti 0.86 3.18 2.80; Ir 2.69 -2.98 -1.59; Ti 3.04 1.16 2.89; Ir -4.06 -0.48 -1.55; Ir 4.07 -0.60 -1.53; Ti -2.17 2.58 2.82; Ti 3.79 -2.33 0.55; Ti -2.15 -3.99 0.53; Ir -1.28 4.13 -1.58; Ir 1.43 4.15 -1.60; Ir 1.36 -2.16 -3.92; Ir -1.38 -2.12 -3.95; Ir -2.72 0.26 -3.92; Ti -4.42 -1.73 0.57; Ir 2.74 0.20 -3.92; Ir -1.31 2.60 -3.93; Ti 4.81 0.68 0.58; Ir 1.40 2.59 -3.91; Ti -2.68 4.37 0.51; Ti -1.23 -0.91 4.99; Ti 1.62 -0.14 5.00; Ti -0.44 1.92 5.00; Ti -3.76 -3.31 2.79; Ti 4.91 -1.10 2.83; Ir -5.40 1.83 -1.60; Ir -0.01 -4.48 -3.91; Ti 0.81 -3.02 5.08; Ir 4.08 -2.14 -3.88; Ti -4.96 1.88 2.87; Ir -4.10 4.15 -1.61; Ir -4.05 2.61 -3.90; Ti -3.31 1.23 5.11; Ir 4.10 2.57 -3.90; Ti 2.45 2.70 5.11; Ir 0.00 -1.34 -6.14; Ir -1.35 1.03 -6.13; Ir 1.39 1.02 -6.13; Ir 5.43 -2.91 -1.60; Ti 4.18 -4.03 2.79; Ti -5.45 3.54 0.57; Ir 2.74 -4.48 -3.90; Ir 5.45 0.23 -3.88; Ti -2.12 -3.85 5.12; Ti 3.74 -2.32 5.12; Ti -4.17 -1.69 5.12; Ir 2.73 -1.35 -6.12; Ir -2.73 -1.32 -6.12; Ti -4.25 4.78 2.81; Ir 0.03 3.39 -6.12; Ti 0.36 4.83 5.11; Ti -2.58 4.19 5.10; Ir -1.36 -3.69 -6.13; Ir 1.37 -3.70 -6.13; Ti 5.75 -4.49 0.54; Ti 0.00 0.26 7.32; Ir -4.08 1.03 -6.12; Ir 4.09 1.02 -6.12; Ir -2.71 3.38 -6.12; Ir 2.74 3.38 -6.13; Ti 2.10 -1.80 7.38; Ti -1.01 -2.71 7.36; Ti -2.84 -0.53 7.38; Ti 3.07 0.88 7.36; Ti 0.73 3.11 7.38; Ir 5.46 -4.47 -3.89; Ti -6.21 0.56 5.12; Ti -2.08 2.62 7.36; Ir -6.78 4.12 -1.61; Ir 6.78 -2.11 -3.89; Ir 4.09 -3.68 -6.11; Ti -5.45 3.46 5.14; Ir 5.44 -1.33 -6.11; Ir -1.36 -0.54 -8.32; Ir 1.37 -0.55 -8.33; Ir 0.01 1.82 -8.32; Ti -7.15 3.91 2.85; Ir -0.01 -2.90 -8.34; Ir -5.43 3.38 -6.13; Ti -4.78 1.67 7.36; Ir -2.71 1.83 -8.33; Ir 2.74 1.80 -8.33; Ti -3.85 -3.46 7.35; Ir 2.72 -2.89 -8.33; Ti -1.31 5.46 7.35; Ir 4.10 -0.55 -8.33; Ti -5.73 -1.21 7.35; Ir 1.33 -0.49 9.47; Ir -1.33 -0.52 9.47; Ir -0.02 1.80 9.47; Ti -4.27 4.84 7.36; Ir 6.80 -3.68 -6.11; Ir 0.08 -2.87 9.51; Ir 1.36 -5.24 -8.34; Ir -2.76 1.75 9.51; Ir 2.66 1.90 9.51; Ir 8.16 -4.47 -3.91; Ir 5.45 1.82 -8.35; Ir -2.69 -2.80 9.47; Ir 3.99 -0.53 9.47; Ir 2.73 -2.97 9.48; Ir 5.44 -2.89 -8.33; Ir -4.17 -0.49 9.48; Ir -1.32 4.12 9.47; Ir 1.43 4.25 9.48; Ir 0.00 0.25 -10.50; Ir 4.09 -5.23 -8.33; Ir 6.80 -0.53 -8.33; Ir 1.32 -2.12 -10.53; Ir -1.40 -2.11 -10.53; Ir -2.71 0.29 -10.53; Ir 2.75 0.22 -10.53; Ir 1.39 2.58 -10.53; Ir -1.34 2.65 -10.53; Ti -7.27 3.70 7.36; Ir -4.06 4.10 9.60; Ir -5.53 1.86 9.60; Ir 5.43 -2.88 9.45; Ir -0.02 -4.47 -10.56; Ir 4.07 -2.12 -10.56; Ir -4.07 2.63 -10.56; Ir 4.10 2.59 -10.56; Ir 2.70 -4.45 -10.55; Ir 5.45 0.26 -10.56; Ir 6.80 -5.25 -8.33; Ir 8.15 -2.90 -8.33; Ir -6.73 4.25 9.60; Ir 5.46 -4.46 -10.55; Ir 6.79 -2.08 -10.55; Ir 9.52 -5.26 -8.35; Ir 8.16 -4.48 -10.56"}, "run_times": ["relaxations with the learned potential PET-MAD, which propose the guest's sites, 3 runs (108 to 148 atoms): 138 to 487 s each on 16 vCPUs (AMD EPYC, Intel Xeon).", "r²SCAN relaxation, 3 runs (108 to 109 atoms): 135 to 470 s each on 8 vCPUs (AMD EPYC).", "r²SCAN single point, with a search for lower electronic states, in the DFT code, 7 runs (108 to 149 atoms): 302 to 8,852 s each on 16 vCPUs (AMD EPYC, Intel Xeon).", "r²SCAN single point, with a search for lower electronic states, in the DFT code, 4 runs (108 to 148 atoms): 38 to 123 s each on one H200.", "PBEsol stresses of the perfect crystal, for its lattice, in the DFT code (1 atoms): 5 s on 16 vCPUs (AMD EPYC).", "PBEsol single point, with a search for lower electronic states, in the DFT code, 2 runs (108 atoms): 139 to 197 s each on 8 vCPUs (AMD EPYC).", "RPBE stresses of the perfect crystal, for its lattice, in the DFT code (1 atoms): 5 s on 16 vCPUs (AMD EPYC).", "RPBE single point, with a search for lower electronic states, in the DFT code, 2 runs (108 atoms): 145 to 190 s each on 8 vCPUs (AMD EPYC).", "r²SCAN relaxation, 2 runs (148 atoms): 15 to 32 s each on one H200.", "r²SCAN relaxation, 12 runs (148 to 149 atoms): 260 to 1,550 s each on 16 vCPUs (AMD EPYC, Intel Xeon, Intel Xeon 6975P-C).", "PBEsol single point, with a search for lower electronic states, in the DFT code, 4 runs (149 atoms): 33 to 35 s each on one H100.", "PBEsol single point, with a search for lower electronic states, in the DFT code, 2 runs (148 atoms): 33 to 44 s each on one H200.", "RPBE single point, with a search for lower electronic states, in the DFT code, 4 runs (149 atoms): 30 to 36 s each on one H100.", "RPBE single point, with a search for lower electronic states, in the DFT code, 2 runs (148 atoms): 31 to 49 s each on one H200.", "r²SCAN relaxation, 7 runs (148 to 149 atoms): 41 to 69 s each on one H100.", "r²SCAN single point, with a search for lower electronic states, in the DFT code, 3 runs (149 atoms): 99 to 110 s each on one H100."]}